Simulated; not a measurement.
{"formula": "La2Mg3Cu2", "space_group": "C2/m", "property": "electric field gradients and quadrupole couplings", "method": {"name": "r²SCAN", "program": "dft", "known_error": "In our tests on 74 crystals, 83 quadrupole couplings of various elements lay typically 10% from the measured ones, and within 25% four times in five, though small ones can be far off."}, "notes": ["The gradients are for atoms at rest. Vzz is the tensor's principal value of largest size. A coupling is the size of eQVzz/h, for the isotope's tabulated quadrupole moment Q (Stone, IAEA, INDC(NDS)-0833, 2021). A site's number counts its element's sites in the structure's order."], "caution": "Some of these results are doubtful; see the notes after them.", "structure": {"cell": {"a": 9.672, "b": 4.648, "c": 7.417, "beta": 92.72}, "sites": [["La", "4i", 0.3617, 0, 0.6497], ["Mg", "2a", 0, 0, 0], ["Mg", "4i", 0.3289, 0, 0.1367], ["Cu", "4i", 0.0626, 0, 0.6494]], "relaxed_in": "r²SCAN", "starting_structure": "a calculated one from the Alexandria database"}, "values": {"sites": {"La": {"Vzz_1e21_V_per_m2": 6.9, "asymmetry": 0.97, "isotope": "139La", "quadrupole_coupling_size_MHz": 34.4, "highest_NQR_line_MHz": 6.62}, "Mg1": {"Vzz_1e21_V_per_m2": -1.13, "asymmetry": 0.39, "isotope": "25Mg", "quadrupole_coupling_size_MHz": 5.45, "highest_NQR_line_MHz": 1.59}, "Mg2": {"Vzz_1e21_V_per_m2": 0.47, "asymmetry": 0.43, "isotope": "25Mg", "quadrupole_coupling_size_MHz": 2.27, "highest_NQR_line_MHz": 0.659}, "Cu": {"Vzz_1e21_V_per_m2": 5.89, "asymmetry": 0.41, "Vzz_axis": "at 73° to its shortest bond (to Cu)", "isotope": "63Cu", "quadrupole_coupling_size_MHz": 31.4, "highest_NQR_line_MHz": 16.1}}}, "ground_state": {"method": "r²SCAN", "program": "dft", "energy_above_hull_meV_per_atom": 29, "magnetic_order": "none"}, "notes_on_the_results": {"notes": ["By Löwdin's projections, Cu's d orbitals hold 9.73 electrons, and dxy + dx²−y² − (dxz + dyz)/2 − dz² is +0.02, with z along the axis of Vzz. These counts move charge from anions to cations, so they compare only between sites with like neighbours, and to about 0.03 electron. A positive imbalance makes Vzz more positive, but uneven p orbitals, which aren't counted, often outweigh it.", "At La, Mg1 and Mg2, a coarser mesh of k-points may change the gradient by up to a quarter, or by 0.04 × 10²¹ V/m² where it is small.", "Where the asymmetry is near 1, Vzz's sign and axis say little."]}, "run_times": {"this_property": ["r²SCAN single point with electric field gradients, 2 runs (7 atoms): 19 s (1,344 k-points) and 28 s (2,592 k-points) on 16 vCPUs (AMD EPYC).", "r²SCAN single point (7 atoms, 576 k-points): 13 s on 16 vCPUs (AMD EPYC).", "Together these used 16 vCPU-minutes."]}}